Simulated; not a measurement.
{"formula": "Sc3Rh4Ga", "space_group": "R-3m", "property": "optical response and colour of a metal", "method": {"name": "r²SCAN", "program": "dft", "known_error": "In our tests on 21 metals, its reflectance near 633 nm missed the measured one by 4 percentage points in the median, but by 19 to 28 in copper, TiN and AuAl₂, and in an earlier test by 38 in VN."}, "notes": ["The spectrum is that of independent particles, without local fields or spin–orbit coupling. The free electrons' damping isn't calculated, but taken as 0.1 eV. The transitions between bands are smeared by 0.1 eV, and their lifetimes, which would smooth peaks and dips, are left out.", "A reflectance is a flat surface's at normal incidence, and the colour is that of its mirror reflection in daylight. They and ε are means over polarisations. The film is free-standing and has that mean ε, and the sunlight is AM1.5G. The sphere is far smaller than the wavelength, and a value for a range is a mean over photon energy. The dip is the lowest clear local minimum from 390 to 750 nm, and its place is only rough.", "The lowest plasmon is taken as the first energy at which ε₁ rises through zero with an ε₂ under 2, or under 5 if that zero is sharp. The strongest peak of energy loss can lie far higher. Over 8 eV ε₁ often grazes zero, so the plasmon can be many eV wide, and another zero could have counted. Its energy hasn't been tested against measurement."], "values": {"unscreened_plasma_energy_of_free_electrons_eV": 2.23, "least_unscreened_plasma_energy_over_polarisations_eV": 2.15, "polarisation_of_plasmon_and_onset": "along c", "lowest_plasmon_eV": 12.59, "interband_onset_eV": null, "reflectance_percent": {"450 nm": 36, "550 nm": 44, "633 nm": 51, "650 nm": 53}, "permittivity_at_633_nm": {"ε1": -2.6, "ε2": 13}, "dip_in_reflectance": {"wavelength_nm": 420, "reflectance_percent": 35}, "interband_ε2": {"0.5 eV": 96, "0.75 eV": 75, "1 eV": 55, "1.25 eV": 26, "1.5 eV": 19, "2 eV": 13, "3 eV": 9.1, "5 eV": 16}, "plasmonic_quality_−ε1/ε2_at_633_nm": 0.2, "colour_CIELAB": {"L*": 72, "a*": 4, "b*": 10, "C*": 10}, "sunlight_absorbed_by_an_opaque_piece_percent": 43, "daylight_through_a_10_nm_film_percent": 38, "width_of_hyperbolic_range_eV": 0.0, "absorption_of_a_small_sphere_in_water_um2_per_um3": {"400 to 700 nm": 19, "700 to 1350 nm": 5.9}, "mean_interband_ε2_from_800_to_2500_nm": 51}, "structure": {"cell": {"a": 4.458, "c": 21.832}, "sites": [["Sc", "3a", 0, 0, 0], ["Sc", "6c", 0, 0, 0.2456], ["Rh", "6c", 0, 0, 0.125], ["Rh", "6c", 0, 0, 0.3764], ["Ga", "3b", 0, 0, 0.5]], "relaxed_in": "r²SCAN", "starting_structure": "a calculated one from the Alexandria database"}, "ground_state": {"method": "r²SCAN", "program": "dft", "energy_above_hull_meV_per_atom": 20, "magnetic_order": "none"}, "notes_on_the_results": {"notes": ["The free electrons' plasma energy is 2.23 eV (2.1 across c and 2.4 along c). The plasmon is given for light polarised along c, where the crystal conducts best. That polarisation's ε₁ first rises through zero at 0.12 eV, but with an ε₂ of 397 that is too damped to count as a plasmon. The lowest zero that is sharp, or has little loss, is the plasmon at 12.59 eV.", "Up to 8 eV, the mean ε₂ of the transitions between bands has a local peak of 17 at 4.8 eV. For light polarised along c, the ε₂ of the transitions between bands is already over 1 at 0.3 eV, the lowest energy that is looked at, so no onset is given. A clear window, in which it stays under 1 just above the plasmon, is looked for only where the plasmon lies under 5 eV.", "At 633 nm, depending on the polarisation, it reflects 52% across c and 50% along c, a contrast of 2 points.", "Between 0.5 and 5 eV, a small sphere of it in water absorbs with its most prominent peak at 2.38 eV, where its cross-section for each volume is 21 μm² per μm³ and ε is 1.1 + 9.5i. By 5 eV that cross-section has risen further, to 33. The sphere's plasmon needs ε₁ near −3.5 and a small ε₂.", "From 0.51 eV to 0.71 eV, ε₁ is negative for one polarisation and positive for another, and that is the widest of several such stretches. But to count as hyperbolic it has to be larger in size than ε₂ in both, and no such range is 0.05 eV wide. Within that stretch it comes nearest at 0.60 eV, where ε is 6.1 + 85i across c and −11 + 84i along c."]}, "run_times": {"this_property": ["r²SCAN single point with independent-particle optics (8 atoms, 500 k-points, 74 empty bands): 56 min on 4 vCPUs (AMD EPYC)."]}}